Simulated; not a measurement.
{"formula": "Cs3Rb3ZnF8", "space_group": "R-3m", "property": "refractive index and optical absorption", "method": {"name": "r²SCAN by independent particles, moved to HSE06's gap, without excitons, local fields, phonons or spin–orbit coupling", "program": "dft", "known_error": "In our tests on 54 crystals with direct gaps over 1.2 eV, it missed the refractive index measured below the gap by 3% on average, while Abbe numbers were about a quarter too high, and absorption near the edge was often only half the measured."}, "notes": ["The onsets rest on HSE06's gap, which is too narrow in such halides, and leave out excitons, which lower a real edge and so take back part of that error. In our tests on five, that gap lay from 1.5 eV under the measured edge of absorption to 0.3 above it.", "The remaining notes are on the crystal's structure and ground state.", "The gap of a halide in r²SCAN is typically 25 to 35% too narrow, by our tests."], "structure": {"cell": {"a": 7.873, "c": 20.001}, "sites": [["Cs", "9d", 0.5, 0, 0.5], ["Rb", "9e", 0.5, 0, 0], ["Zn", "3a", 0, 0, 0], ["F", "6c", 0, 0, 0.2568], ["F", "18h", 0.1264, 0.8736, 0.0594]], "relaxed_in": "r²SCAN", "starting_structure": "a calculated one from the Alexandria database"}, "values": {"refractive_index_at_long_wavelengths": 1.45, "electronic_permittivity": 2.1, "refractive_index_at_589_nm": 1.46, "birefringence_at_long_wavelengths": 0.001, "birefringence_at_589_nm": 0.001, "abbe_number": 84, "onset_of_direct_absorption_at_1_per_μm_eV": 6.67, "onset_above_band_gap_eV": 0.79, "onset_of_direct_absorption_at_10_per_μm_eV": 8.97, "direct_absorption_at_589_nm_per_μm": 0, "efficiency_of_an_ideal_solar_cell_0.5_μm_thick_by_direct_absorption_percent": 0.0}, "ground_state": {"method": "r²SCAN", "program": "dft", "energy_above_hull_meV_per_atom": 55, "magnetic_order": "none"}, "notes_on_the_results": {"notes": ["Every transition is moved up by 1.39 eV, which makes the least direct gap 5.99 eV, as in HSE06. The band gap in HSE06 is 5.89 eV, and without phonons nothing is absorbed between the two.", "The transition across r²SCAN's least direct gap, at Γ, is forbidden or nearly so: its Kane energy 2|p|²/m is under 0.01 eV. The first transition at that point whose mean Kane energy is 1 eV or more lies 3.03 eV higher.", "Direct absorption that is under 1 per μm, but can still matter in a thick piece, begins at the least direct gap of 5.99 eV.", "Some polarisation reaches 1 per μm at 6.63 eV, and at 6.76 eV all of them do, a spread of 0.13 eV. By axis, it is first reached at 6.76 eV across c and 6.63 eV along c.", "Up to 13 eV, the mean ε₂, smoothed by 0.1 eV, has a peak of 1.7 at 11.4 eV."]}, "run_times": {"this_property": ["HSE06 single point with band energies (15 atoms, 16 k-points, bands at 3 k-points): 25 s on 16 vCPUs (Intel Xeon).", "r²SCAN single point with independent-particle optics (15 atoms, 4×4×4 k-mesh, 127 bands, k·p interpolation between the k-points): 60 s on 4 vCPUs (Intel Xeon).", "r²SCAN single point with independent-particle optics (15 atoms, 4×4×4 k-mesh, 1 k-point for the optics, 38 empty bands): 26 s on 4 vCPUs (Intel Xeon).", "Together these used 12 vCPU-minutes."]}}